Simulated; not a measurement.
{"material": "amorphous SiO₂/largely crystalline HfO₂ with an oxide layer of 50% Al and 50% W", "family": "dipole layers between amorphous silica and largely crystalline hafnia", "design": {"dopant": "Al", "codopant": "W", "share": 50}, "added_cations_1e14_per_cm2": {"Al": 3.63, "W": 3.63}, "method": "Learned potentials made this structure. NEP89 quenched the two films, and PET-MAD relaxed them, and then, with every mass set to 25 u, melted the middle of the stack at 5000 K, held it at 3200 K for 4.5 ps, cooled it to 1400 K in 9 ps and then to 100 K, and relaxed it. r²SCAN at 500 eV (PAW, Γ point, dipole correction) then relaxed it for up to 12 steps, towards 0.12 eV/Å. Atoms tagged 0 stayed where the potentials put them, and those tagged 2 moved as one body. The undoped stacks' and crystalline oxides' values were calculated beforehand in the DFT code, with the same PAW files. A threshold shift is the vacuum step of a blank, which is the same stack with a layer of HfO₂, less this stack's.", "check_against_measurements": "This method missed its check: for six elements, differences between mean shifts were 0.32 V off, where 0.25 was allowed and predicting no change gives 0.44. That supports a large change's direction, and not its size. The other quantities are unchecked. Measured with Al alone, in other stacks: +40 mV for each 10¹⁴/cm² (Suarez-Segovia et al., IEEE Electron Device Letters), and +0.12 V for 0.56 nm of its oxide (Zheng et al., IEEE Transactions on Electron Devices, 2022). No measured shift was compared for W.", "limits": "There is no silicon channel, gate metal or fixed charge, and the layer was put at the interface by hand. The potentials have no explicit long-range electrostatics. PET-MAD's energies favour large dipoles more than r²SCAN's do, so it probably exaggerates differences between layers. The slab's free faces can set its gap. The melt's height is fixed by an assumed volume for each oxide, which the added thickness mostly repeats.", "note": "This is one small glass. Its step scatters from glass to glass by 0.6 to 1.2 V, depending on the layer, so only the mean of many is a prediction. A state's shares are as the DFT code divides it among the atoms, and another division would give other shares.", "zero_of_the_shifts": "The blank only adds HfO₂ to HfO₂, which should shift nothing, yet its vacuum step lies 0.26 ± 0.05 V from that of the stack with no layer, for an unknown cause. So the zero of these shifts is unsure by about that much, and those from the blank were mostly more negative than the measured ones.", "threshold_shift_of_all_cells_V": {"mean": 0.095, "standard_error": 0.073, "cells": 124, "mean_from_the_stack_with_no_layer": 0.362}, "r2SCAN": {"vacuum_step_hafnia_less_silica_eV": 0.13, "slab_gap_eV": 1.876, "highest_filled_state_shares": {"O": 0.96, "Si": 0.0, "Hf": 0.04, "W": 0.0, "Al": 0.0}, "lowest_empty_state_shares": {"O": 0.4, "Si": 0.01, "Hf": 0.02, "W": 0.55, "Al": 0.01}, "threshold_shift_V": -1.715, "largest_force_left_eV_per_angstrom": 0.07, "dopants": {"Al": {"effective_coordination_number": 3.79, "oxygen_bond_angstrom": 1.758, "share_of_its_oxygens_on_Si": 0.38, "share_of_its_oxygens_on_Hf": 0.5}, "W": {"effective_coordination_number": 4.37, "oxygen_bond_angstrom": 1.832, "share_of_its_oxygens_on_Si": 0.15, "share_of_its_oxygens_on_Hf": 0.7}}, "Si_O_Si_bridges": 43, "oxygens_on_one_Si": 10, "O_O_bonds": 0}, "structure_from_the_learned_potentials": {"cell_angstrom": [10.5, 10.5, 30.0], "elements": "O O Si O O O O Si O O O Si O O O Si O Si Si O O O O O O O Si O Si Si O O O Si O O Si O Si O Si O O O O Si O O Si O Si O O O O Si O O Si O O Si Si O O Si Si O Si Si O O O Hf O Hf O Hf Hf Hf Hf Hf O O O O O Hf O O O O O O O Hf O Hf O Hf O Hf O O Hf O Hf O Hf O O O Hf O O O O Hf O O O O O Hf O Hf Hf O O O Hf O Hf O O O O Hf O Hf O O O O O W O O O O O Al O Al Al O O O Al O W O O O W O O O O W", "tags": "01110110011110011111010011011001010100000110011000001100011110110000110111122212122222121112121122212221112212111122212212121121121111112222212111111111111111111111111111", "positions_angstrom": [[8.967, 6.445, 8.466], [0.353, 5.72, 16.024], [0.808, 6.027, 14.487], [5.063, 6.677, 10.061], [9.405, 0.626, 8.352], [8.079, 6.153, 12.7], [9.429, 5.11, 10.711], [9.169, 3.607, 6.597], [5.308, 5.463, 5.638], [0.157, 3.04, 14.999], [7.63, 8.749, 13.015], [0.466, 8.491, 12.951], [3.141, 7.46, 11.626], [7.286, 8.563, 8.23], [1.901, 3.538, 7.879], [1.5, 1.834, 11.061], [8.641, 0.183, 10.839], [2.006, 4.322, 9.261], [9.775, 10.43, 9.733], [2.637, 9.418, 9.832], [4.008, 9.13, 7.719], [3.58, 4.724, 9.437], [6.119, 5.39, 8.071], [0.86, 5.498, 9.139], [4.331, 9.826, 11.629], [4.286, 9.868, 16.483], [3.455, 10.267, 8.714], [10.41, 5.29, 13.322], [2.939, 9.028, 11.364], [6.698, 5.622, 6.519], [3.082, 10.198, 5.557], [0.616, 0.706, 10.297], [2.336, 0.606, 7.89], [7.249, 7.43, 12.147], [7.866, 4.524, 6.172], [0.924, 1.911, 12.604], [9.377, 0.523, 6.725], [7.292, 7.122, 6.163], [1.704, 3.716, 6.276], [3.676, 7.601, 5.423], [1.979, 0.696, 6.296], [1.647, 9.367, 12.294], [5.706, 7.159, 12.438], [3.804, 6.419, 7.603], [4.608, 0.813, 9.237], [3.538, 4.716, 13.586], [3.871, 1.792, 17.176], [8.884, 2.026, 6.273], [8.414, 7.812, 9.14], [9.402, 3.874, 8.182], [4.685, 5.792, 8.794], [0.396, 0.261, 6.148], [1.456, 3.32, 10.421], [4.084, 5.138, 12.129], [2.661, 4.949, 5.714], [9.754, 5.168, 9.087], [0.123, 4.007, 5.915], [10.253, 7.456, 11.903], [6.388, 1.587, 13.352], [4.715, 4.844, 14.671], [7.686, 7.608, 10.591], [7.172, 8.71, 6.596], [9.577, 5.941, 12.1], [3.077, 1.499, 11.182], [8.358, 9.813, 6.227], [4.127, 9.036, 6.102], [3.829, 6.07, 6.02], [2.122, 2.226, 5.72], [4.49, 6.59, 11.57], [4.532, 0.817, 10.955], [5.762, 9.239, 5.93], [9.713, 8.814, 9.397], [6.968, 1.589, 20.748], [5.552, 0.014, 20.389], [9.293, 2.634, 19.738], [3.835, 9.379, 23.042], [0.333, 5.498, 24.522], [2.082, 1.542, 24.145], [5.577, 0.952, 16.573], [7.33, 4.135, 23.052], [3.991, 3.977, 16.999], [2.083, 6.795, 24.15], [9.073, 5.545, 22.57], [7.335, 7.943, 24.577], [9.071, 0.294, 22.559], [0.333, 7.94, 24.573], [7.468, 4.882, 15.779], [0.332, 4.132, 23.047], [6.051, 10.234, 18.417], [4.112, 7.715, 14.692], [9.168, 0.182, 19.55], [5.586, 8.264, 22.761], [5.451, 1.096, 14.557], [2.082, 5.544, 22.567], [2.23, 8.589, 16.672], [9.054, 8.688, 20.138], [7.33, 2.69, 24.575], [7.332, 9.381, 23.042], [9.079, 3.018, 22.758], [9.128, 4.767, 20.269], [9.082, 8.265, 22.758], [0.331, 9.38, 23.044], [7.327, 0.248, 24.516], [2.297, 5.572, 14.107], [2.506, 0.2, 17.055], [7.302, 9.318, 20.918], [9.078, 1.544, 24.144], [5.581, 3.018, 22.761], [2.165, 5.012, 20.187], [5.584, 5.547, 22.568], [4.543, 1.626, 19.992], [3.919, 9.34, 20.892], [0.786, 3.849, 17.079], [2.293, 10.228, 18.882], [3.834, 0.245, 24.515], [2.084, 3.015, 22.755], [0.333, 2.688, 24.568], [9.425, 1.456, 18.035], [5.58, 0.295, 22.557], [3.833, 7.939, 24.572], [7.327, 4.215, 20.945], [2.083, 8.265, 22.758], [9.232, 3.339, 17.101], [5.584, 6.794, 24.155], [0.826, 1.79, 17.52], [2.08, 8.781, 20.149], [5.58, 1.541, 24.145], [5.811, 3.155, 16.136], [8.158, 8.204, 18.236], [0.324, 0.247, 24.515], [9.764, 6.878, 17.815], [7.39, 1.862, 17.468], [5.591, 3.204, 20.398], [9.122, 8.028, 15.761], [2.441, 6.87, 19.816], [0.146, 5.142, 18.562], [7.329, 5.498, 24.532], [9.081, 6.795, 24.154], [3.829, 2.687, 24.574], [3.833, 4.131, 23.049], [2.08, 0.292, 22.562], [7.803, 0.723, 13.615], [3.832, 5.497, 24.524], [0.318, 9.187, 21.006], [5.442, 7.634, 17.322], [8.596, 9.553, 15.136], [6.787, 3.143, 13.415], [8.003, 5.124, 18.386], [3.069, 3.162, 13.411], [6.99, 9.653, 15.993], [9.201, 6.714, 19.983], [8.686, 1.338, 20.881], [0.827, 7.639, 14.256], [6.647, 8.79, 17.649], [6.283, 4.134, 14.687], [9.885, 9.663, 13.465], [5.731, 3.899, 18.432], [0.452, 4.307, 20.984], [8.471, 10.173, 12.414], [3.537, 5.971, 16.816], [7.394, 3.829, 17.281], [5.776, 1.392, 11.814], [9.428, 0.174, 16.189], [3.883, 4.224, 20.885], [1.602, 2.354, 14.29], [0.269, 8.243, 18.612], [2.495, 4.028, 18.385], [1.897, 0.79, 15.038], [2.415, 3.47, 15.813], [3.831, 7.75, 16.371]]}, "structure_after_r2SCAN": {"cell_angstrom": [10.5, 10.5, 30.0], "elements": "O O Si O O O O Si O O O Si O O O Si O Si Si O O O O O O O Si O Si Si O O O Si O O Si O Si O Si O O O O Si O O Si O Si O O O O Si O O Si O O Si Si O O Si Si O Si Si O O O Hf O Hf O Hf Hf Hf Hf Hf O O O O O Hf O O O O O O O Hf O Hf O Hf O Hf O O Hf O Hf O Hf O O O Hf O O O O Hf O O O O O Hf O Hf Hf O O O Hf O Hf O O O O Hf O Hf O O O O O W O O O O O Al O Al Al O O O Al O W O O O W O O O O W", "tags": "01110110011110011111010011011001010100000110011000001100011110110000110111122212122222121112121122212221112212111122212212121121121111112222212111111111111111111111111111", "positions_angstrom": [[8.967, 6.445, 8.466], [0.332, 5.691, 15.965], [0.79, 6.002, 14.438], [5.057, 6.687, 10.049], [9.405, 0.626, 8.352], [8.043, 6.159, 12.674], [9.404, 5.101, 10.697], [9.169, 3.607, 6.597], [5.308, 5.463, 5.638], [0.106, 3.012, 14.95], [7.616, 8.767, 12.982], [0.441, 8.478, 12.929], [3.118, 7.444, 11.592], [7.286, 8.563, 8.23], [1.901, 3.538, 7.879], [1.493, 1.827, 11.047], [8.656, 0.18, 10.822], [2.006, 4.322, 9.261], [9.789, 10.422, 9.722], [2.635, 9.407, 9.817], [4.008, 9.13, 7.719], [3.582, 4.719, 9.424], [6.119, 5.39, 8.071], [0.86, 5.498, 9.139], [4.31, 9.815, 11.624], [4.227, 9.866, 16.429], [3.455, 10.267, 8.714], [10.371, 5.272, 13.289], [2.921, 9.016, 11.353], [6.698, 5.622, 6.519], [3.082, 10.198, 5.557], [0.632, 0.696, 10.263], [2.336, 0.606, 7.89], [7.229, 7.448, 12.129], [7.866, 4.524, 6.172], [0.886, 1.906, 12.565], [9.377, 0.523, 6.725], [7.292, 7.122, 6.163], [1.704, 3.716, 6.276], [3.676, 7.601, 5.423], [1.979, 0.696, 6.296], [1.618, 9.352, 12.263], [5.683, 7.202, 12.42], [3.804, 6.419, 7.603], [4.608, 0.813, 9.237], [3.521, 4.688, 13.537], [3.81, 1.795, 17.122], [8.884, 2.026, 6.273], [8.414, 7.812, 9.14], [9.402, 3.874, 8.182], [4.685, 5.792, 8.794], [0.396, 0.261, 6.148], [1.457, 3.315, 10.408], [4.103, 5.137, 12.099], [2.661, 4.949, 5.714], [9.754, 5.168, 9.087], [0.123, 4.007, 5.915], [10.219, 7.451, 11.877], [6.374, 1.577, 13.339], [4.681, 4.829, 14.637], [7.671, 7.614, 10.574], [7.172, 8.71, 6.596], [9.542, 5.939, 12.083], [3.067, 1.48, 11.162], [8.358, 9.813, 6.227], [4.127, 9.036, 6.102], [3.829, 6.07, 6.02], [2.122, 2.226, 5.72], [4.481, 6.598, 11.56], [4.525, 0.805, 10.953], [5.762, 9.239, 5.93], [9.72, 8.808, 9.379], [6.898, 1.541, 20.702], [5.485, -0.029, 20.326], [9.206, 2.61, 19.692], [3.758, 9.316, 22.97], [0.256, 5.435, 24.45], [2.005, 1.479, 24.074], [5.511, 0.933, 16.555], [7.253, 4.072, 22.98], [3.945, 3.98, 16.952], [2.006, 6.732, 24.078], [8.996, 5.482, 22.498], [7.258, 7.88, 24.505], [8.994, 0.231, 22.487], [0.256, 7.878, 24.501], [7.421, 4.878, 15.755], [0.255, 4.069, 22.976], [6.007, 10.194, 18.344], [4.006, 7.717, 14.591], [9.105, 0.153, 19.499], [5.509, 8.202, 22.689], [5.428, 1.074, 14.521], [2.005, 5.481, 22.495], [2.168, 8.615, 16.575], [8.971, 8.655, 20.082], [7.253, 2.627, 24.503], [7.255, 9.318, 22.97], [9.002, 2.956, 22.686], [9.058, 4.746, 20.233], [9.005, 8.202, 22.686], [0.254, 9.317, 22.972], [7.25, 0.185, 24.444], [2.263, 5.54, 14.021], [2.435, 0.2, 17.025], [7.222, 9.26, 20.844], [9.001, 1.481, 24.072], [5.504, 2.955, 22.689], [2.093, 4.98, 20.149], [5.507, 5.484, 22.497], [4.496, 1.582, 19.885], [3.859, 9.292, 20.821], [0.742, 3.837, 17.04], [2.242, 10.202, 18.838], [3.757, 0.182, 24.443], [2.007, 2.952, 22.684], [0.256, 2.625, 24.496], [9.372, 1.439, 18.009], [5.503, 0.232, 22.485], [3.756, 7.876, 24.501], [7.256, 4.172, 20.875], [2.006, 8.202, 22.686], [9.183, 3.321, 17.064], [5.507, 6.731, 24.083], [0.776, 1.78, 17.476], [2.013, 8.747, 20.101], [5.504, 1.478, 24.073], [5.778, 3.133, 16.09], [8.107, 8.164, 18.166], [0.248, 0.184, 24.443], [9.739, 6.857, 17.77], [7.332, 1.852, 17.452], [5.517, 3.164, 20.344], [9.087, 8.0, 15.691], [2.372, 6.837, 19.776], [0.103, 5.113, 18.508], [7.252, 5.435, 24.46], [9.004, 6.732, 24.082], [3.752, 2.624, 24.503], [3.756, 4.068, 22.977], [2.003, 0.229, 22.49], [7.798, 0.727, 13.608], [3.756, 5.434, 24.452], [0.243, 9.133, 20.936], [5.406, 7.625, 17.169], [8.575, 9.546, 15.11], [6.754, 3.137, 13.382], [7.941, 5.104, 18.359], [3.051, 3.142, 13.346], [6.959, 9.634, 15.924], [9.193, 6.69, 19.91], [8.61, 1.307, 20.831], [0.812, 7.614, 14.215], [6.606, 8.759, 17.573], [6.249, 4.12, 14.661], [9.868, 9.652, 13.448], [5.665, 3.886, 18.378], [0.38, 4.255, 20.917], [8.466, 10.193, 12.397], [3.448, 5.99, 16.74], [7.354, 3.817, 17.252], [5.784, 1.362, 11.792], [9.423, 0.137, 16.179], [3.801, 4.162, 20.819], [1.573, 2.356, 14.26], [0.24, 8.234, 18.522], [2.456, 4.031, 18.316], [1.872, 0.782, 14.985], [2.376, 3.462, 15.742], [3.763, 7.762, 16.278]]}, "run_times": ["melt and quench of 2 cells with the learned potential PET-MAD, 64 runs (170 atoms): 2,884 to 5,459 s each on 4 vCPUs (AMD EPYC).", "r²SCAN relaxation, 127 runs (170 atoms): 126 to 1,342 s each on 16 vCPUs (AMD EPYC, Intel Xeon).", "HSE06 single point, 4 runs (170 atoms): 478 to 1,537 s each on 16 vCPUs (AMD EPYC, Intel Xeon)."]}